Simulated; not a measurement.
{"formula": "Ba4Au", "space_group": "Cm", "property": "electric field gradients and quadrupole couplings", "method": {"name": "r²SCAN", "program": "dft", "known_error": "These runs use the DFT code's usual PAW data, as the ground state did."}, "notes": ["The gradients are for atoms at rest. Vzz is the tensor's principal value of largest size. A coupling is the size of eQVzz/h, for the isotope's tabulated quadrupole moment Q (Stone, IAEA, INDC(NDS)-0833, 2021). A site's number counts its element's sites in the structure's order.", "Spin–orbit coupling is left out, which can move the gradients at and beside Au. In our tests it moved some heavy elements' by next to nothing, and Bi's in Bi₂Se₃ by over half.", "The gradients are those of the magnetic state, whose order, uneven filling of the orbitals or slight distortion can give a site a gradient or an asymmetry that the structure's symmetry forbids. Where it makes a site's atoms differ, the largest is given. An NQR line leaves out the hyperfine field of that order, which would split it.", "The remaining notes are on the crystal's structure and ground state.", "The crystal's structure is within 0.1 Å of space group C2/m."], "caution": "Some of these results are doubtful; see the notes after them.", "structure": {"cell": {"a": 15.465, "b": 4.174, "c": 10.097, "beta": 129.02}, "sites": [["Ba", "2a", 0, 0, 0], ["Ba", "2a", 0.085, 0, 0.6354], ["Ba", "2a", 0.2628, 0, 0.4849], ["Ba", "2a", 0.8218, 0, 0.1477], ["Au", "2a", 0.5426, 0, 0.3187]], "relaxed_in": "r²SCAN", "starting_structure": "a guess, made by putting other elements into a known structure and scaling its cell"}, "values": {"sites": {"Ba1": {"Vzz_1e21_V_per_m2": 1.87, "asymmetry": 0.46, "isotope": "137Ba", "quadrupole_coupling_size_MHz": 10.7, "highest_NQR_line_MHz": 5.52}, "Ba2": {"Vzz_1e21_V_per_m2": 1.7, "asymmetry": 0.92, "isotope": "137Ba", "quadrupole_coupling_size_MHz": 9.7, "highest_NQR_line_MHz": 5.5}, "Ba3": {"Vzz_1e21_V_per_m2": 5.45, "asymmetry": 0.56, "isotope": "137Ba", "quadrupole_coupling_size_MHz": 31.1, "highest_NQR_line_MHz": 16.4}, "Ba4": {"Vzz_1e21_V_per_m2": 5.9, "asymmetry": 0.71, "isotope": "137Ba", "quadrupole_coupling_size_MHz": 33.7, "highest_NQR_line_MHz": 18.2}, "Au": {"Vzz_1e21_V_per_m2": -10.4, "asymmetry": 0.37, "Vzz_axis": "at 74° to its shortest bond (to Ba)", "isotope": "197Au", "quadrupole_coupling_size_MHz": 137, "highest_NQR_line_MHz": 70.2}}}, "ground_state": {"method": "r²SCAN", "program": "dft", "energy_above_hull_meV_per_atom": null, "magnetic_order": "ferromagnetic", "kind_of_order_is_decided_in_this_method": false}, "notes_on_the_results": {"notes": ["The gradient at Au is less sure than the known error says. Those of linear gold(I) were 11 to 38% too small, and those of square-planar gold(III) up to 1.9 mm/s off, most of all where the measured one is near zero.", "At Ba1, Ba2, Ba3 and Ba4, a coarser mesh of k-points may change the gradient by up to a quarter, or by 0.04 × 10²¹ V/m² where it is small.", "Where the asymmetry is near 1, Vzz's sign and axis say little.", "The remaining notes are on the crystal's structure and ground state.", "The crystal's relaxation began in space group I4/m with 5 atoms in the primitive cell, and didn't keep that symmetry.", "The magnetic order is undecided, since a rougher run with opposed spins, which are slight within the atomic spheres, ended near or below parallel spins and wasn't followed up. DFT often gives a metal weak moments that the real one lacks, so this one's may not be real.", "We don't give the energy above the hull, which is in doubt."]}, "run_times": {"this_property": ["r²SCAN single point with electric field gradients (5 atoms, 1,728 k-points, spin-polarised): 11 min on 16 vCPUs (Intel Xeon).", "r²SCAN single point with electric field gradients on a coarser k-mesh as a check (5 atoms, 800 k-points, spin-polarised): 6.6 min on 16 vCPUs (Intel Xeon).", "Together these used 4.7 vCPU-hours."]}}